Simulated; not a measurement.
{"formula": "Zn3SnS2F6", "space_group": "P-3m1", "property": "electric field gradients and quadrupole couplings", "method": {"name": "r²SCAN", "program": "dft", "known_error": "In our tests on 74 crystals, 83 quadrupole couplings of various elements lay typically 10% from the measured ones, and within 25% four times in five, though small ones can be far off."}, "notes": ["The gradients are for atoms at rest. Vzz is the tensor's principal value of largest size. A coupling is the size of eQVzz/h, for the isotope's tabulated quadrupole moment Q (Stone, IAEA, INDC(NDS)-0833, 2021).", "Spin–orbit coupling is left out, which can move the gradients at and beside Sn. In our tests it moved some heavy elements' by next to nothing, and Bi's in Bi₂Se₃ by over half.", "The remaining notes are on the crystal's structure and ground state.", "The gap of a halide in r²SCAN is typically 25 to 35% too narrow, by our tests."], "values": {"sites": {"Zn": {"Vzz_1e21_V_per_m2": -16.6, "asymmetry": 0.11, "Vzz_axis": "towards a neighbouring S", "isotope": "67Zn", "quadrupole_coupling_size_MHz": 48.9, "highest_NQR_line_MHz": 14.6}, "Sn": {"Vzz_1e21_V_per_m2": -0.56, "asymmetry": 0.0}, "S": {"Vzz_1e21_V_per_m2": -3.63, "asymmetry": 0.0, "isotope": "33S", "quadrupole_coupling_size_MHz": 6.09, "highest_NQR_line_MHz": 3.04}, "F": {"Vzz_1e21_V_per_m2": 12.2, "asymmetry": 0.32}}}, "structure": {"cell": {"a": 6.618, "c": 4.778}, "sites": [["Zn", "3e", 0.5, 0, 0], ["Sn", "1b", 0, 0, 0.5], ["S", "2d", "1/3", "2/3", 0.2345], ["F", "6i", 0.1413, 0.8587, 0.741]], "relaxed_in": "r²SCAN", "starting_structure": "a calculated one from the Alexandria database"}, "ground_state": {"method": "r²SCAN", "program": "dft", "energy_above_hull_meV_per_atom": 75, "magnetic_order": "none"}, "notes_on_the_results": {"notes": ["Among the atoms of Zn, Vzz lies along 3 different directions."]}, "run_times": {"this_property": ["r²SCAN single point with electric field gradients (12 atoms, 243 k-points): 11 s on 4 vCPUs (AMD EPYC)."]}}